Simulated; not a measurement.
{"formula": "YIr2GeSi", "space_group": "P4/nmm", "property": "orbital make-up of the electronic states", "method": {"name": "r²SCAN, with Löwdin's projections of the states", "program": "our DFT code", "known_error": "In our tests on 61 crystals, our DFT code and VASP agreed within 0.05 eV on a centre and 1 point on a share nine times in ten, but another choice of orbitals often changes a share by 10 to 60% of itself, and typically moves a centre by 0.1 eV, or by 0.3 for an early metal's d and 0.7 for a metal's p."}, "notes": ["Our DFT code projects the states on free atoms' orbitals, made orthogonal by Löwdin's method, and our own script averages over energy, so counts and shares are approximate.", "A shell's centre is the mean energy of the middle 80% of its filled states, over all its element's atoms, and its marks are the means around their 10% and 90% points. Its count includes its share of the bonds, so a formally empty shell has one too.", "Energies are from the Fermi level, and states are counted down to −12 eV, or −17 for Y 4d, Ge 4s, Ge 4p and Si 3p. A shell may have gaps between its marks, so its centre is a mean and needn't be a level. Weight in a distant band can pull a mark far out, and the centre too.", "Densities of states are of both spins, and are converged to about 5%, except beside narrow peaks and in dips. Those at the Fermi level are averaged over about 0.1 eV, so beside a steep edge they take in its tail.", "The rest of the states lies in shells that aren't named, such as most elements' outer s, or in no orbital, as between the atoms. Most metals' empty p shells aren't projected on, so their neighbours' counts and shares take in part of that weight.", "The d shell of Y is wide enough to take in part of the neighbours' states, so its weight in the filled states and at the Fermi level can be too high.", "These states are calculated without spin–orbit coupling, which would split Ir 5d."], "structure": {"origin_choice": 2, "cell": {"a": 4.146, "c": 9.936}, "sites": [["Y", "2c", 0.25, 0.25, 0.2507], ["Ir", "2a", 0.75, 0.25, 0], ["Ir", "2c", 0.25, 0.25, 0.6378], ["Ge", "2b", 0.75, 0.25, 0.5], ["Si", "2c", 0.25, 0.25, 0.8725]], "relaxed_in": "r²SCAN", "starting_structure": "a calculated one from the Open Quantum Materials Database"}, "values": {"filled_shells": {"Y 4d": {"electrons_per_atom": 2.0, "centre_eV": -2.95, "lower_mark_eV": -8.2, "upper_mark_eV": -0.3}, "Ir 5d": {"electrons_per_atom": 8.1, "centre_eV": -3.38, "lower_mark_eV": -5.9, "upper_mark_eV": -1.5}, "Ge 4s": {"electrons_per_atom": 1.3, "centre_eV": -9.65, "lower_mark_eV": -12.0, "upper_mark_eV": -4.1}, "Ge 4p": {"electrons_per_atom": 2.8, "centre_eV": -4.22, "lower_mark_eV": -8.2, "upper_mark_eV": -0.6}, "Si 3p": {"electrons_per_atom": 2.8, "centre_eV": -4.43, "lower_mark_eV": -6.5, "upper_mark_eV": -1.3}}, "states_at_the_fermi_level_per_eV_per_atom": 0.4, "mean_states_per_eV_per_atom_in_ranges_from_the_fermi_level": {"−1.5 to 0 eV": 0.47, "−0.3 to 0 eV": 0.48, "0 to 0.3 eV": 0.34, "0 to 1.5 eV": 0.4}, "shares_at_the_fermi_level_percent": {"Ir 5d": 34, "Y 4d": 28, "Ge 4p": 17, "Si 3p": 11, "Ge 4s": 1, "the rest": 10}, "states_at_the_fermi_level_per_eV_per_atom_of_its_element": {"Y 4d": 0.56, "Ir 5d": 0.34, "Ge 4s": 0.021, "Ge 4p": 0.34, "Si 3p": 0.22}}, "ground_state": {"method": "r²SCAN", "program": "our DFT code", "energy_above_hull_meV_per_atom": 0, "magnetic_order": "none"}, "notes_on_the_results": {"notes": ["Within 1.5 eV of the Fermi level the density of states, per eV and atom and averaged over about 0.1 eV, is highest (0.54) at −0.45 eV. Within 1.5 eV of the Fermi level it is lowest (0.31) at +0.30 eV."]}, "run_times": {"this_property": ["Our DFT code, r²SCAN single point with density of states (10 atoms, 324 k-points, 1,792-point k-mesh for the density of states): 18 s on 16 vCPUs (AMD EPYC)."]}}